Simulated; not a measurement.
{"formula": "V6GaAl", "space_group": "Pm-3", "property": "band gap", "method": {"name": "HSE06, without phonons or spin–orbit coupling", "program": "dft", "known_error": "In our tests HSE06 closed several narrow gaps, of up to 0.3 eV, and an optical one of 0.75 eV. A zero can also be false where the real crystal has a lower symmetry."}, "notes": ["The remaining notes are on the crystal's structure and ground state.", "r²SCAN can give a metal moments that are too large, or that the real one lacks, and can choose the wrong order."], "caution": "The crystal's structure or ground state is in some doubt; see the notes after the results.", "structure": {"cell": {"a": 4.827}, "sites": [["V", "6f", 0.2502, 0, 0.5], ["Ga", "1a", 0, 0, 0], ["Al", "1b", 0.5, 0.5, 0.5]], "relaxed_in": "r²SCAN", "starting_structure": "a calculated one from the Materials Project"}, "values": {"band_gap_eV": 0.0}, "ground_state": {"method": "r²SCAN", "program": "dft", "energy_above_hull_meV_per_atom": 62, "band_gap_eV": 0.0, "magnetic_order": "antiferromagnetic"}, "notes_on_the_results": {"notes": ["The remaining notes are on the crystal's structure and ground state.", "In its magnetic order, a distortion strains the crystal by up to 0.9% and shifts atoms by up to 0.06 Å, which is averaged out in the structure that is given."]}, "run_times": {"this_property": ["HSE06 single point with band energies (8 atoms, 128 k-points, bands at 7 k-points, spin-polarised): 9.4 min on 16 vCPUs (AMD EPYC).", "HSE06 single point (8 atoms, 128 k-points, spin-polarised): 2.1 min on 16 vCPUs (AMD EPYC).", "Together these used 3.1 vCPU-hours."]}}